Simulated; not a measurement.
{"formula": "CdNi2AsO6", "space_group": "P1", "property": "band gap", "method": {"name": "HSE06, without phonons or spin–orbit coupling", "program": "dft", "known_error": "In our tests on 44 magnetic insulators of 3d metals, HSE06 missed the measured gap, mostly an edge of absorption, by 0.7 eV on average, and was usually too wide."}, "notes": ["Whether the gap is direct is judged in the zone of the magnetic cell, which is twice as large as the crystal's primitive cell and folds its bands.", "The remaining notes are on the crystal's structure and ground state.", "r²SCAN+U can choose the wrong magnetic order, or give one to a crystal that really has none."], "structure": {"cell": {"a": 4.978, "b": 5.039, "c": 5.472, "alpha": 63.04, "beta": 89.95, "gamma": 61.6}, "sites": [["Cd", "1a", 0, 0, 0], ["Ni", "1a", 0.2782, 0.4518, 0.8308], ["Ni", "1a", 0.7886, 0.4223, 0.3792], ["As", "1a", 0.4754, 0.0483, 0.4279], ["O", "1a", 0.0909, 0.4762, 0.1796], ["O", "1a", 0.2283, 0.9282, 0.6293], ["O", "1a", 0.4342, 0.9362, 0.1605], ["O", "1a", 0.564, 0.2348, 0.6194], ["O", "1a", 0.6561, 0.2718, 0.1758], ["O", "1a", 0.8481, 0.6041, 0.6115]], "relaxed_in": "r²SCAN+U (U = 2.4 eV on Ni)", "starting_structure": "a calculated one from the Alexandria database"}, "values": {"band_gap_eV": 2.06, "gap_type": "indirect", "least_direct_gap_eV": 2.09, "sizes_of_the_largest_moments_within_atomic_spheres_μB": {"Ni": 1.69}}, "ground_state": {"method": "r²SCAN+U", "program": "dft", "energy_above_hull_meV_per_atom": 73, "band_gap_eV": 0.76, "magnetic_order": "antiferromagnetic"}, "run_times": {"this_property": ["HSE06 single point with band energies (20 atoms, 40 k-points, bands at 9 k-points, spin-polarised): 2.0 min on 16 vCPUs (Intel Xeon)."]}}